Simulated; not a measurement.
{"formula": "KNaV4O9·2H2O", "space_group": "C2/c", "property": "refractive index and optical absorption", "method": {"name": "r²SCAN+U by independent particles, moved to HSE06's gap, without excitons, local fields, phonons or spin–orbit coupling", "program": "dft", "known_error": "We have no test on magnets, and in our tests on 54 other crystals with direct gaps over 1.2 eV, it missed the refractive index measured below the gap by 3% on average."}, "notes": ["In a magnet one shift for all transitions is crude, and those within an ion's own shell, which colour many such crystals, are missing.", "The onsets share the error of HSE06's gap. In our tests on seven magnetic oxides of Ti or V, HSE06's gap was 0.9 to 2.2 eV wider than the measured one.", "The remaining notes are on the crystal's structure and ground state.", "r²SCAN+U can choose the wrong magnetic order, or give one to a crystal that really has none.", "A U can give moments to a compound with one d electron that really has none, as it does the metal SrVO₃, and VO₂, whose ions really pair."], "structure": {"cell": {"a": 8.266, "b": 15.51, "c": 8.346, "beta": 90.37}, "sites": [["K", "4e", 0, 0.0117, 0.25], ["Na", "4e", 0, 0.3475, 0.25], ["V", "8f", 0.0976, 0.7965, 0.0378], ["V", "8f", 0.2069, 0.2916, 0.844], ["O", "4e", 0, 0.7572, 0.25], ["O", "8f", 0.0966, 0.1, 0.5214], ["O", "8f", 0.1052, 0.2515, 0.039], ["O", "8f", 0.1724, 0.4523, 0.1522], ["O", "8f", 0.2075, 0.3962, 0.8345], ["O", "8f", 0.2095, 0.2541, 0.3549], ["H", "8f", 0.1638, 0.4886, 0.6895], ["H", "8f", 0.1856, 0.4536, 0.0367]], "relaxed_in": "r²SCAN+U (U = 1 eV on V)", "starting_structure": "a measured one from the Crystallography Open Database"}, "values": {"refractive_index_at_long_wavelengths": 1.76, "electronic_permittivity": 3.09, "refractive_index_at_589_nm": 1.79, "refractive_index_at_589_nm_by_polarisation": {"nearly perpendicular to the bc plane": 1.71, "at 5° from c": 1.73, "along b": 1.92}, "birefringence_at_long_wavelengths": 0.204, "birefringence_at_589_nm": 0.212, "abbe_number": 32, "onset_of_direct_absorption_at_1_per_μm_eV": 4.14, "onset_above_band_gap_eV": 0.33, "onset_of_direct_absorption_at_10_per_μm_eV": 6.47, "direct_absorption_at_589_nm_per_μm": 0, "efficiency_of_an_ideal_solar_cell_0.5_μm_thick_by_direct_absorption_percent": 0.1}, "ground_state": {"method": "r²SCAN+U", "program": "dft", "energy_above_hull_meV_per_atom": 13, "magnetic_order": "antiferromagnetic"}, "notes_on_the_results": {"notes": ["Every transition is moved up by 1.61 eV, which makes the least direct gap 3.81 eV, as in HSE06. That is also its band gap.", "The transition across r²SCAN+U's least direct gap, at Γ, is forbidden or nearly so: its Kane energy 2|p|²/m is under 0.01 eV. No transition at that point up to 3.0 eV higher has a mean Kane energy of 1 eV.", "Direct absorption that is under 1 per μm, but can still matter in a thick piece, begins at the least direct gap of 3.81 eV.", "Some polarisation reaches 1 per μm at 3.83 eV, and at 4.26 eV all of them do, a spread of 0.43 eV. The first polarisation lies at 16° from c and the last along b, 90° apart. In between, the strongest absorption falls back to 0.57 per μm, at 3.98 eV.", "Up to 11 eV, the mean ε₂, smoothed by 0.1 eV, has peaks of 0.52 at 4.9 eV, 4.0 at 7.4 eV and 4.8 at 8.0 eV."]}, "run_times": {"this_property": ["HSE06 single point with band energies (42 atoms, 3×3×3 k-mesh, bands at 6 k-points, spin-polarised): 97 s on 32 vCPUs (AMD EPYC).", "r²SCAN+U single point with independent-particle optics (42 atoms, 96 k-points, 298 bands, k·p interpolation between the k-points, spin-polarised): 5.7 min on 16 vCPUs (AMD EPYC).", "r²SCAN+U single point with independent-particle optics (42 atoms, 96 k-points, 1 k-point for the optics, 98 empty bands, spin-polarised): 3.5 min on 16 vCPUs (AMD EPYC).", "Together these used 3.3 vCPU-hours."]}}